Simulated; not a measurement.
{"formula": "CsFe4HC13O13", "space_group": "Cc", "property": "refractive index and optical absorption", "method": {"name": "r²SCAN+rVV10 by independent particles, moved to HSE06's gap, without excitons, local fields, phonons or spin–orbit coupling", "program": "dft", "known_error": "In our tests on 54 crystals with direct gaps over 1.2 eV, it missed the refractive index measured below the gap by 3% on average, while Abbe numbers were about a quarter too high, and absorption near the edge was often only half the measured."}, "notes": ["The onsets share the error of HSE06's gap. In our tests on eight compounds of Cr, Fe, Co or Ni without moments, HSE06's gap was always wider than the measured one, by 0.5 to 2.3 eV, about as much as it lay above plain r²SCAN's.", "The remaining notes are on the crystal's structure and ground state.", "The gap in r²SCAN+rVV10 is typically 20 to 30% too narrow, by our tests."], "caution": "Some of these results are doubtful; see the notes after them.", "structure": {"cell": {"a": 9.373, "b": 13.875, "c": 14.816, "beta": 92.89}, "sites": [["Cs", "4a", 0.0005, 0.0473, 0.0022], ["Fe", "4a", 0.0158, 0.3293, 0.6935], ["Fe", "4a", 0.2092, 0.2874, 0.8182], ["Fe", "4a", 0.3033, 0.2523, 0.2715], ["Fe", "4a", 0.4702, 0.1267, 0.3599], ["H", "4a", 0.4915, 0.0762, 0.2612], ["C", "4a", 0.0051, 0.2303, 0.6209], ["C", "4a", 0.0246, 0.2398, 0.8047], ["C", "4a", 0.105, 0.4504, 0.9034], ["C", "4a", 0.1895, 0.3666, 0.6713], ["C", "4a", 0.1792, 0.2709, 0.356], ["C", "4a", 0.2141, 0.1556, 0.2205], ["C", "4a", 0.2357, 0.2398, 0.926], ["C", "4a", 0.2321, 0.3361, 0.1908], ["C", "4a", 0.3037, 0.1965, 0.7643], ["C", "4a", 0.3316, 0.0429, 0.3652], ["C", "4a", 0.348, 0.3755, 0.8243], ["C", "4a", 0.4369, 0.0862, 0.1178], ["C", "4a", 0.432, 0.1848, 0.4611], ["O", "4a", 0.0023, 0.1653, 0.5724], ["O", "4a", 0.0916, 0.2799, 0.4069], ["O", "4a", 0.1469, 0.0944, 0.1869], ["O", "4a", 0.1806, 0.493, 0.4374], ["O", "4a", 0.1833, 0.3892, 0.1385], ["O", "4a", 0.2436, 0.014, 0.8723], ["O", "4a", 0.2458, 0.2079, 0.9979], ["O", "4a", 0.2869, 0.3962, 0.6343], ["O", "4a", 0.3674, 0.1378, 0.7295], ["O", "4a", 0.3909, 0.0291, 0.0683], ["O", "4a", 0.4073, 0.2228, 0.5276], ["O", "4a", 0.444, 0.4272, 0.8308], ["O", "4a", 0.4617, 0.3384, 0.3179]], "relaxed_in": "r²SCAN+rVV10", "starting_structure": "a measured one from the Crystallography Open Database"}, "values": {"refractive_index_at_long_wavelengths": 1.97, "electronic_permittivity": 3.89, "refractive_index_at_589_nm": 2.1, "refractive_index_at_589_nm_by_polarisation": {"along c": 2.01, "along b": 2.06, "along a": 2.22}, "birefringence_at_long_wavelengths": 0.117, "birefringence_at_589_nm": 0.211, "abbe_number": null, "onset_of_direct_absorption_at_1_per_μm_eV": 2.68, "onset_above_band_gap_eV": 0.0, "onset_of_direct_absorption_at_10_per_μm_eV": 2.68, "direct_absorption_at_589_nm_per_μm": 0, "efficiency_of_an_ideal_solar_cell_0.5_μm_thick_by_direct_absorption_percent": 5.5}, "ground_state": {"method": "r²SCAN+rVV10", "program": "dft", "energy_above_hull_meV_per_atom": 389, "magnetic_order": "none"}, "notes_on_the_results": {"notes": ["Every transition is moved up by 0.93 eV, which makes the least direct gap 2.68 eV, as in HSE06. That is also its band gap.", "The transition across r²SCAN+rVV10's least direct gap, at Γ, is weak: its Kane energy 2|p|²/m is 0.10 eV, as a mean over polarisations. Several states lie at each end, and the Kane energy is summed over those at one end. The first transition at that point whose mean Kane energy is 1 eV or more lies 2.83 eV higher. But absorption is strong just above that gap, so the transition across the least direct gap doesn't describe the edge.", "Some polarisation reaches 1 per μm at 2.68 eV, but from 2.91 to 3.16 eV none does, and only at 3.53 eV do they all. The first polarisation lies along b and the last along b, 0° apart. In between, the strongest absorption falls back to 0.00 per μm, at 3.04 eV.", "Up to 10 eV, the mean ε₂, smoothed by 0.1 eV, has 5 peaks, of which the lowest in energy and the most prominent are 2.1 at 3.6 eV, 2.9 at 4.8 eV, 6.3 at 6.4 eV and 6.3 at 7.0 eV.", "The mean index rises by 0.2034 from 656 to 486 nm, for an Abbe number of 5.4, which doesn't count, since the crystal absorbs at or near those wavelengths.", "Sunlight (AM1.5G) offers 4.2 mA/cm² above the band gap of 2.68 eV, of which a film 500 nm thick on a mirror, with no reflection at its front, absorbs 2.5. With only the radiative loss of a perfect absorber with that gap, a film's efficiency would be 5.5%.", "A weaker band lies below the main absorption, and the onset at 1 per μm may be either's.", "If this gap lies between the filled and the empty d levels of Fe, HSE06 may overstate it, since in pyrite it sets such levels over 1 eV farther apart than GW does (Zhang and Jiang, 2021, Front. Chem. 9, 747972). The onsets would then be too high, and the index too low.", "The remaining notes are on the crystal's structure and ground state.", "Its volume ends 6% smaller than in the measured structure from which it began."]}, "run_times": {"this_property": ["HSE06 single point with band energies (64 atoms, 8 k-points, bands at 3 k-points): 75 s on 32 vCPUs (AMD EPYC).", "r²SCAN+rVV10 single point with independent-particle optics (64 atoms, 18 k-points, 444 bands, k·p interpolation between the k-points): 80 s on 16 vCPUs (AMD EPYC).", "r²SCAN+rVV10 single point with independent-particle optics (64 atoms, 18 k-points, 1 k-point for the optics, 132 empty bands): 2.2 min on 16 vCPUs (AMD EPYC).", "Together these used 97 vCPU-minutes."]}}